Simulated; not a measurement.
{"formula": "Ba4P3", "space_group": "Pbam", "property": "vacancy", "of": {"defect": "Ba vacancy", "site": ["Ba", "4g", 0.2255, 0.5829, 0], "charge": 0}, "method": {"name": "r²SCAN+rVV10 supercell, relaxed in a fixed cell", "program": "dft", "known_error": "In 25 pure metals the vacancy's energy was 0.3 eV from the measured one on average and up to 1.1 eV off, and five vacancies other than O's in compounds with a gap were 0.2 to 1.1 eV too low; no alloy or metallic compound was checked, and of magnetic compounds only two oxides, whose O vacancies were 0.3 and 0.9 eV too high."}, "notes": ["It is in a supercell of 112 atoms that repeats every 16.9 Å.", "In the compound the chemical potential of Ba is at most its element's, and wherever it is lower, the vacancy costs less by as much.", "This functional tends to spread holes that may really be localised, with a distortion and a deep level, and no starting structure was made to localise a single one.", "Only the neutral defect was calculated, though in a crystal with a gap a charged one may cost less.", "An element's sites are numbered in the order in which the structure lists them."], "caution": "Some of these results are doubtful; see the notes after them.", "values": {"formation_energy_with_its_atom_put_in_its_element_eV": 3.49, "the_same_with_no_atom_moved_eV": 4.6, "element_as": "bcc Ba (space group Im-3m)", "change_of_net_moment_muB": 0.0}, "structure": {"cell": {"a": 12.553, "b": 13.217, "c": 11.294}, "sites": [["Ba", "4e", 0, 0, 0.1827], ["Ba", "4g", 0.1068, 0.2934, 0], ["Ba", "4g", 0.2255, 0.5829, 0], ["Ba", "4h", 0.1227, 0.1296, 0.5], ["Ba", "8i", 0.096, 0.7367, 0.2815], ["Ba", "8i", 0.172, 0.4336, 0.3182], ["P", "4f", 0, 0.5, 0.1014], ["P", "4g", 0.1371, 0.8609, 0], ["P", "4h", 0.0333, 0.5792, 0.5], ["P", "4h", 0.1373, 0.887, 0.5], ["P", "8i", 0.1648, 0.1785, 0.236]], "relaxed_in": "r²SCAN+rVV10", "starting_structure": "a calculated one from the Materials Project"}, "ground_state": {"method": "r²SCAN+rVV10", "program": "dft", "energy_above_hull_meV_per_atom": 0, "magnetic_order": "none"}, "notes_on_the_results": {"notes": ["Those differ slightly, which adds to the error of any difference between the runs, and can by itself fail a check.", "Of the sites that DFT relaxed, the cheapest is Ba3.", "Relaxing moves the nearest atoms: 6 P by 0.12 to 0.49 Å outwards; 1 Ba by 0.35 Å inwards. The only distance that shortens by 0.4 Å or more, to under 3.6 Å, is Ba–P, from 3.68 to 3.26 Å.", "The crystal's gap in r²SCAN+rVV10 is 0.94 eV, and the vacancy leaves 2.0 holes in the valence band or near it. Electrons or holes crowd the band of so small a cell, and an estimate of that, 0.23 eV, has been taken off the energy. Even so, the vacancy's energy can lie 0.5 eV from a lone one's.", "A learned potential (PET-OMat) gave DFT its first guesses, and found no other low minimum by pushing the atoms around this vacancy. From the undistorted crystal, DFT reached the same energy. Seven further starting structures for DFT, on three of the sites, had a new bond between two of the vacancy's anions. Those gave no clearly lower form. Also relaxed: Ba5 from its first guess, 0.14 eV higher (its largest move is Ba's 0.96 Å and its shortest new contact is Ba–P at 3.20 Å); Ba6, 0.16 eV higher (its largest move is Ba's 0.46 Å and its shortest new contact is Ba–P at 3.47 Å); Ba5 from a starting structure with bonded anions, 0.17 eV higher, but 0.06 eV lower without our estimates for crowded bands (its largest move is P's 1.65 Å and its shortest new contact is P–P at 2.30 Å); Ba1, 0.26 eV higher; Ba2, 0.32 eV higher; Ba3 from a starting structure with bonded anions, 0.38 eV higher; Ba5 from a starting structure with bonded anions, 0.59 eV higher. A further site was relaxed only with that potential, which puts Ba4 higher, though it can misrank them.", "The remaining notes are on the crystal's structure and ground state.", "Learned potentials relaxed some other structures of this formula and put them higher, and DFT didn't calculate them, so one may still be lower.", "At its size, the gap in r²SCAN+rVV10 is typically 20 to 40% too narrow, by our tests, and can be under half the real one."]}, "run_times": {"this_property": ["The learned potential PET-OMat, relaxations of a supercell with a vacancy (111 atoms, 6 defect positions): 2.0 min on 16 vCPUs (Intel Xeon).", "r²SCAN+rVV10 relaxation in a fixed cell, 24 runs (2 k-points): from 58 s (111 atoms, 5 steps) to 3.9 min (111 atoms, spin-polarised, 6 steps) on 16 vCPUs, summing to 54 min.", "r²SCAN+rVV10 single point, 49 runs: from 18 s (56 atoms, 4 k-points) to 5.0 min (111 atoms, 9 k-points, spin-polarised) on 16 vCPUs, summing to 87 min.", "r²SCAN+rVV10 single point (111 atoms, 2 k-points, spin-polarised): 7.6 min on 16 vCPUs (Intel Xeon).", "Together these used 40 vCPU-hours.", "Its runs, timed or not, include those on the perfect crystal, but not any shared ones behind its element's energy."]}}